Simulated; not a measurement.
{"formula": "Sc4PdZn2Al", "space_group": "R-3m", "property": "plasma frequency and Fermi velocity", "method": {"name": "r²SCAN", "program": "The DFT code and BoltzTraP2 26.3.1", "known_error": "In our tests on 28 metals, its plasma frequencies missed the measured ones by 13% in the median and were mostly too high, most of all in the magnets Fe and FeSn, at 1.7 and 2.6 times the measured."}, "notes": ["BoltzTraP2 interpolated the bands from 396 irreducible k-points. The sums over the Fermi surface are at 300 K, without spin–orbit coupling. The plasma frequency is Drude's, unscreened. All electrons are taken to have one mean free path λ, which isn't calculated. Correlations that make electrons heavier are left out."], "structure": {"cell": {"a": 4.721, "c": 23.043}, "sites": [["Sc", "6c", 0, 0, 0.1214], ["Sc", "6c", 0, 0, 0.3722], ["Pd", "3a", 0, 0, 0], ["Zn", "6c", 0, 0, 0.2459], ["Al", "3b", 0, 0, 0.5]], "relaxed_in": "r²SCAN", "starting_structure": "a calculated one from the Alexandria database"}, "values": {"plasma_frequency_eV": 3.62, "rms_fermi_velocity_1e5_m_per_s": 4.18, "resistivity_times_mean_free_path_1e-16_ohm_m2": 16.8, "lowest_plasma_frequency_eV": 3.59, "highest_plasma_frequency_eV": 3.64, "resistivity_times_mean_free_path_along_best_axis_1e-16_ohm_m2": 16.7, "resistivity_times_mean_free_path_along_worst_axis_1e-16_ohm_m2": 17.0}, "ground_state": {"method": "r²SCAN", "program": "dft", "energy_above_hull_meV_per_atom": 8, "magnetic_order": "none"}, "notes_on_the_results": {"notes": ["The plasma frequency is 3.64 eV in the ab plane and 3.59 along c, with a root mean square of 3.62. On their own k-mesh, these sums have 0.53 states per eV and atom at the Fermi level.", "The resistivity times λ is 16.7 × 10⁻¹⁶ Ω m² in the ab plane and 17.0 along c, with a harmonic mean of 16.8."]}, "run_times": {"this_property": ["r²SCAN single point with band energies, 2 runs (8 atoms, 338 k-points): 11 s (bands at 58 k-points) and 13 s (bands at 144 k-points) on 4 vCPUs (AMD EPYC).", "r²SCAN single point with band energies, 3 runs (8 atoms, 338 k-points): from 13 s (bands at 320 k-points) to 15 s (bands at 396 k-points) on 16 vCPUs (AMD EPYC), summing to 42 s.", "BoltzTraP2, band interpolation and Boltzmann transport, 3 runs (8 atoms, 6 bands): from 5 s (58 irreducible k-points) to 6 s (144 irreducible k-points) on 4 vCPUs (AMD EPYC), summing to 16 s.", "Together these used 14 vCPU-minutes."]}}